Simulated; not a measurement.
{"formula": "PdGaTeO6", "space_group": "C2/c", "property": "band gap", "method": {"name": "HSE06, without phonons or spin–orbit coupling", "program": "dft", "known_error": "In our one test on a magnet of a 4d or 5d metal HSE06's gap was about 2 eV wider than the measured one, and in 44 magnetic insulators of 3d metals it missed by 0.7 eV on average."}, "notes": ["The least direct gap is taken within one spin.", "HSE06's band edges were sought on its k-mesh, at points where the ground state's bands lie at or near their edges, and where its own levels pointed to a narrower gap. So a place that symmetry doesn't fix is usually taken from those bands, and is only rough.", "Spin–orbit coupling, which is left out, may change this gap.", "Coordinates of k are in the reciprocal axes of the conventional cell.", "The remaining notes are on the crystal's structure and ground state.", "r²SCAN can choose the wrong magnetic order, or give one to a crystal that really has none."], "caution": "Some of these results are doubtful; see the notes after them.", "values": {"band_gap_eV": 1.62, "gap_type": "indirect, but nearly direct", "valence_top_at": "near k = (0.39, 0, 0.27)", "conduction_bottom_at": "zone-boundary point k = (0, 1, 0)", "least_direct_gap_eV": 1.64, "least_direct_gap_at": "near k = (0.39, 0, 0.27)", "band_gap_with_spin_orbit_eV": null, "sizes_of_the_largest_moments_within_atomic_spheres_μB": {"Pd": 0.64}}, "structure": {"cell": {"a": 5.066, "b": 8.827, "c": 8.839, "beta": 91.9}, "sites": [["Pd", "4a", 0, 0, 0], ["Ga", "4e", 0, 0.3452, 0.25], ["Te", "4e", 0, 0.6792, 0.25], ["O", "8f", 0.1503, 0.4872, 0.8695], ["O", "8f", 0.1743, 0.1639, 0.8715], ["O", "8f", 0.189, 0.1888, 0.3639]], "relaxed_in": "r²SCAN", "starting_structure": "a calculated one from the Alexandria database"}, "ground_state": {"method": "r²SCAN", "program": "dft", "energy_above_hull_meV_per_atom": 85, "band_gap_eV": 0.39, "band_gap_with_spin_orbit_eV": 0.38, "magnetic_order": "ferromagnetic", "kind_of_order_is_decided_in_this_method": false}, "notes_on_the_results": {"notes": ["Both edges belong to the majority spin.", "HSE06 can hold up moments and open a false gap in a compound of a 4d or 5d metal that is really a metal, as many ruthenates and molybdates are.", "HSE06 with spin–orbit coupling isn't set up here for magnets. The change that the coupling makes in r²SCAN would leave a gap of 1.62 eV, but what it does to this partly filled shell there needn't hold in HSE06.", "The remaining notes are on the crystal's structure and ground state.", "The crystal's relaxation began in space group P-31c with 18 atoms in the primitive cell, and didn't keep that symmetry.", "The magnetic order is undecided, since the lowest states are too close to rank with confidence.", "The gap depends on the order: in r²SCAN and on the same k-points, another state, with opposed spins and no net moment, has a gap that is 0.27 eV wider."]}, "run_times": {"this_property": ["HSE06 single point with band energies (18 atoms, 32 k-points, bands at 5 k-points, spin-polarised): 51 s on 16 vCPUs (AMD EPYC)."]}}